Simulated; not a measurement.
{"formula": "CrPd6Te2", "space_group": "I4mm", "property": "magnetic ground state among collinear orders", "method": {"name": "r²SCAN", "program": "dft", "known_error": "On metals of V to Ni other than oxides and halides in our tests, it told rightly whether a magnet has a net moment or is an antiferromagnet in 82 of 96, made strong magnets' net moments 14% too large on average, and gave moments to 13 of 22 that have no magnetic order. Its competing phases and elements may have used any of our builds. Put on one zero, their energies agreed within 0.13 meV per atom in nine of ten, but about one magnetic run in fifty ended in another state."}, "notes": ["The moments are spins alone, and a site's is that within a sphere whose radius is about 0.4 of its atom's shortest bond.", "The values with spin–orbit coupling rest on a further run, with no atom moved and the spins started along c. All the others leave it out.", "Plain r²SCAN's moments in the antiferromagnetic metals that we tested were about right where the measured ones are large, but 1 to 2 μB too high where those are about 2 μB or less. Plain r²SCAN also gives moments, small or large, to many metals that have no magnetic order."], "caution": "Some of these results are doubtful; see the notes after them.", "values": {"magnetic_order": "antiferromagnetic", "kind_of_order_is_decided_in_this_method": true, "net_moment_μB_per_formula_unit": 0.0, "site_moments_μB": {"Cr": [3.44, -3.44]}, "with_spin_orbit": {"sizes_of_spin_moments_μB": {"Cr": 3.45}}, "without_it_on_the_same_k_points": {"sizes_of_spin_moments_μB": {"Cr": 3.45}}, "list_of_orders": [{"order": "the ground state's order (spins opposed in all of the Cr–Cr pairs at 4.03 Å and half at 10.59 Å)", "energy_meV_per_magnetic_atom": -63}, {"order": "spins opposed in half of the Cr–Cr pairs at 4.03 Å and half at 10.59 Å", "energy_meV_per_magnetic_atom": -39}, {"order": "spins opposed in none of the Cr–Cr pairs at 4.03 Å and all at 10.59 Å", "energy_meV_per_magnetic_atom": -37}, {"order": "parallel spins", "energy_meV_per_magnetic_atom": 0}]}, "structure": {"cell": {"a": 4.017, "c": 20.462}, "sites": [["Cr", "2a", 0, 0, 0], ["Pd", "2a", 0, 0, 0.196], ["Pd", "2a", 0, 0, 0.4982], ["Pd", "4b", 0, 0.5, 0.0906], ["Pd", "4b", 0, 0.5, 0.4061], ["Te", "2a", 0, 0, 0.3239], ["Te", "2a", 0, 0, 0.681]], "relaxed_in": "r²SCAN", "starting_structure": "a calculated one, made by putting other elements into a structure from the Materials Project or the Crystallography Open Database and relaxing it with the learned potential PET-OMat"}, "ground_state": {"method": "r²SCAN", "program": "dft", "energy_above_hull_meV_per_atom": 25}, "notes_on_the_results": {"notes": ["By their coarse meshes of k-points, the list's energies can be several meV off.", "Spins are opposed in all of the Cr–Cr pairs at 4.02 Å and in none at 5.68 Å. The spins form alternating (110) layers, 2.8 Å apart.", "This is the lowest state found from four collinear starts. The list's distances and energies, per Cr, are from rougher runs with fewer k-points, on the structure relaxed from parallel spins. With the two compared states relaxed and with the full k-points, this state lies 70 meV per Cr below parallel spins."]}}